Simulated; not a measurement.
{"formula": "Ag2P3O9", "space_group": "P6_3/mcm", "property": "band gap", "method": {"name": "HSE06, without phonons or spin–orbit coupling", "program": "The DFT code, with its own PAW data", "known_error": "We have no test on such magnets, and in our tests on 44 magnetic insulators of 3d metals HSE06 missed the measured gap by 0.7 eV on average."}, "notes": ["The remaining notes are on the crystal's structure and ground state.", "Without a U, r²SCAN can turn an insulating oxide or halide with moments into a metal.", "r²SCAN can give a metal moments that are too large, or that the real one lacks, and can choose the wrong order."], "caution": "The crystal's structure or ground state is in some doubt; see the notes after the results.", "values": {"band_gap_eV": 0.13, "gap_type": null, "least_direct_gap_eV": null, "sizes_of_the_largest_moments_within_atomic_spheres_μB": {"Ag": 0.31}}, "structure": {"cell": {"a": 6.63, "c": 9.698}, "sites": [["Ag", "4d", "1/3", "2/3", 0], ["P", "6g", 0.2579, 0, 0.25], ["O", "6g", 0.7821, 0, 0.25], ["O", "12k", 0.3732, 0, 0.1174]], "relaxed_in": "r²SCAN", "starting_structure": "a calculated one from the Alexandria database"}, "ground_state": {"method": "r²SCAN", "program": "dft", "energy_above_hull_meV_per_atom": 3, "band_gap_eV": 0.0, "magnetic_order": "ferromagnetic", "kind_of_order_is_decided_in_this_method": false}, "notes_on_the_results": {"notes": ["By itself the majority spin has a gap of 4.83 eV, and the minority spin one of 0.13.", "The band edges were sought over the whole zone, but the least direct gap wasn't.", "HSE06's state is the lowest that the DFT code found in a search among other orbitals, spin states and valences, in the ground state's cell and magnetic order.", "It lies 5.0 meV per atom below the state that HSE06 reaches without a search, which over the whole zone has no gap, or one under 0.05 eV.", "Its electrons have less symmetry than the structure, which wasn't relaxed in that state.", "A distortion would probably widen the gap.", "The search can miss a lower state, and doesn't try orders of the charges or orbitals that need a larger cell.", "The gap is from a k-mesh of 48 points, and is 7% narrower on one of 144.", "The remaining notes are on the crystal's structure and ground state.", "The magnetic order is undecided, since the lowest states are too close to rank with confidence.", "The Ag ions lie on a symmetry axis and, by a rough count from the net moment, may have their d level partly filled, and no run started from a Jahn–Teller distortion that alternates from ion to ion. So r²SCAN could have missed a gap that needs such a distortion, or an order of the orbitals or charges."]}, "run_times": {"this_property": ["HSE06 single point (28 atoms, 48 k-points, spin-polarised): 4.2 min on 16 vCPUs (Intel Xeon).", "HSE06 search for a lower state of the electrons (28 atoms, 48 k-points, spin-polarised): 12 min on 16 vCPUs (Intel Xeon).", "HSE06 single point with a search for the band edges (28 atoms, 48 k-points, spin-polarised): 90 s on 16 vCPUs (Intel Xeon).", "HSE06 single point with a search for the band edges, on a denser k-mesh (28 atoms, 144 k-points, spin-polarised): 4.9 min on 16 vCPUs (Intel Xeon).", "HSE06 single point, repeated for the band edges of the state without a search (28 atoms, 48 k-points, spin-polarised): 82 s on 16 vCPUs (Intel Xeon).", "HSE06 single point for the band edges of the state without a search (28 atoms, 48 k-points, spin-polarised): 2.5 min on 16 vCPUs (Intel Xeon).", "Together these used 7.0 vCPU-hours."]}}